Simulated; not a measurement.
{"material": "amorphous Sc₀.₉Ga₀.₁O₁.₅ on GaN", "family": "amorphous insulators on GaN and silicon carbide", "design": {"channel": "GaN", "host": "Sc", "guest": "Ga", "share": 0.1, "nitrogen": 0}, "what": "one periodic stack of amorphous Sc₀.₉Ga₀.₁O₁.₅ and GaN(0001), with two interfaces", "formula": "Ga125Sc41H18N120O78", "method": "Quenched from the melt with the learned potential PET-MAD, and partly relaxed in r²SCAN with the channel's inner planes held. The barriers use this stack's line-up, HSE06 edges for the channel, and dielectric-dependent PBE0 edges for the vibrating glass. The channel is two mirrored halves, whose backs are capped with hydrogen and face each other across a gap.", "check_against_measurements": {"summary": "Barriers for holes were compared with 18 photoemission values from three groups, mostly of simple oxides on GaN. A change of insulator within one group's values was 0.63 eV off, against 1.03 eV for predicting no change, but among the metal oxides alone it was hardly better than predicting no change. Barriers for electrons failed the same check (1.6 eV off, no better than no change), and oxynitrides, the interface's own dipole and the other properties are unchecked.", "properties": {"barrier for holes": {"bar": "missed, with an error in a change of 0.63 eV, where 0.5 was allowed and predicting no change gives 1.03", "least_change_taken_as_resolved": "0.65 eV"}}, "failed": {"barrier for electrons": "an error in a change of 1.63 eV, against a bar of 0.50 and 1.60 for predicting no change"}}, "known_limit": "Against 12 measured cases on GaN and SiC, ten of this method's conduction edges were within about 0.8 eV, as often high as low. MgO's was about 3 eV too low, and that of an oxide of Al and Ti 1.5 eV too high. So a change in the barrier for electrons between insulators was no better than predicting none.", "caveats": ["By our own rule, a cell is partly crystallised if its cations' strongest Bragg peak is over half a perfect crystal's. Glassy ones have 0.15 to 0.4 of it, and some lie between.", "The hybrid's gaps of these glasses can miss those of real films by about 2 eV either way. Silica's is 9.9 eV against a measured 8.9 (Afanas'ev and Stesmans, 2000), and MgO's barriers on GaN are 2.3 eV for holes and 0.1 for electrons, against a measured 1.2 and 2.8 (Supardan and colleagues, 2019)."], "quench_ps": 13.8, "partly_crystallised": false, "strongest_bragg_peak_of_the_cations": 0.425, "barriers_ev": {"electrons": 1.602, "holes": 1.153}, "r2scan_gap_at_one_k_point_ev": 2.404, "largest_force_left_ev_angstrom": 0.033, "structure_from_learned_potential": {"lattice_angstrom": [[9.567, 5.524, 0.0], [-9.567, 5.524, 0.0], [0.0, 0.0, 46.588]], "sites_fractional": [["Ga", 0.002, 0.5049, 0.6019], ["Ga", 0.1665, 0.8366, 0.6031], ["Ga", 0.0018, 0.0044, 0.6021], ["Ga", 0.1748, 0.3416, 0.603], ["Ga", 0.3361, 0.6715, 0.6018], ["Ga", 0.3323, 0.1679, 0.6038], ["Ga", 0.5026, 0.4985, 0.6007], ["Ga", 0.6666, 0.8386, 0.5998], ["Ga", 0.5004, 0.0027, 0.602], ["Ga", 0.6674, 0.3349, 0.6015], ["Ga", 0.8324, 0.6662, 0.6016], ["Ga", 0.8379, 0.1687, 0.6021], ["N", 0.1686, 0.671, 0.5888], ["N", 0.3327, 0.0016, 0.5889], ["N", 0.1689, 0.1714, 0.589], ["N", 0.3378, 0.5055, 0.5882], ["N", 0.4996, 0.8373, 0.5875], ["N", 0.4991, 0.3299, 0.5879], ["N", 0.6676, 0.6695, 0.5881], ["N", 0.8374, 0.0047, 0.5875], ["N", 0.6701, 0.1681, 0.5889], ["N", 0.8332, 0.5014, 0.5878], ["N", 0.9999, 0.8354, 0.589], ["N", 0.0044, 0.3375, 0.5892], ["Ga", 0.1671, 0.6676, 0.5467], ["Ga", 0.3331, 0.0003, 0.5469], ["Ga", 0.1674, 0.1675, 0.5469], ["Ga", 0.3336, 0.5006, 0.5464], ["Ga", 0.4995, 0.8338, 0.546], ["Ga", 0.4994, 0.3321, 0.5464], ["Ga", 0.6669, 0.6669, 0.5462], ["Ga", 0.8345, 0.0011, 0.546], ["Ga", 0.6672, 0.1667, 0.5467], ["Ga", 0.8332, 0.5001, 0.5462], ["Ga", 0.0003, 0.8337, 0.5468], ["Ga", 0.0008, 0.3338, 0.5469], ["N", 0.0, 0.5, 0.5328], ["N", 0.1667, 0.8333, 0.5328], ["N", 0.0, 0.0, 0.5328], ["N", 0.1667, 0.3333, 0.5328], ["N", 0.3333, 0.6667, 0.5328], ["N", 0.3333, 0.1667, 0.5328], ["N", 0.5, 0.5, 0.5328], ["N", 0.6667, 0.8333, 0.5328], ["N", 0.5, 0.0, 0.5328], ["N", 0.6667, 0.3333, 0.5328], ["N", 0.8333, 0.6667, 0.5328], ["N", 0.8333, 0.1667, 0.5328], ["Ga", 0.0, 0.5, 0.4908], ["Ga", 0.1667, 0.8333, 0.4908], ["Ga", 0.0, 0.0, 0.4908], ["Ga", 0.1667, 0.3333, 0.4908], ["Ga", 0.3333, 0.6667, 0.4908], ["Ga", 0.3333, 0.1667, 0.4908], ["Ga", 0.5, 0.5, 0.4908], ["Ga", 0.6667, 0.8333, 0.4908], ["Ga", 0.5, 0.0, 0.4908], ["Ga", 0.6667, 0.3333, 0.4908], ["Ga", 0.8333, 0.6667, 0.4908], ["Ga", 0.8333, 0.1667, 0.4908], ["N", 0.1667, 0.6667, 0.477], ["N", 0.3333, 1.0, 0.477], ["N", 0.1667, 0.1667, 0.477], ["N", 0.3333, 0.5, 0.477], ["N", 0.5, 0.8333, 0.477], ["N", 0.5, 0.3333, 0.477], ["N", 0.6667, 0.6667, 0.477], ["N", 0.8333, 1.0, 0.477], ["N", 0.6667, 0.1667, 0.477], ["N", 0.8333, 0.5, 0.477], ["N", 0.0, 0.8333, 0.477], ["N", 1.0, 0.3333, 0.477], ["Ga", 0.1667, 0.6667, 0.435], ["Ga", 0.3333, 1.0, 0.435], ["Ga", 0.1667, 0.1667, 0.435], ["Ga", 0.3333, 0.5, 0.435], ["Ga", 0.5, 0.8333, 0.435], ["Ga", 0.5, 0.3333, 0.435], ["Ga", 0.6667, 0.6667, 0.435], ["Ga", 0.8333, 1.0, 0.435], ["Ga", 0.6667, 0.1667, 0.435], ["Ga", 0.8333, 0.5, 0.435], ["Ga", 0.0, 0.8333, 0.435], ["Ga", 1.0, 0.3333, 0.435], ["N", 0.0, 0.5, 0.4213], ["N", 0.1667, 0.8333, 0.4213], ["N", 0.0, 0.0, 0.4213], ["N", 0.1667, 0.3333, 0.4213], ["N", 0.3333, 0.6667, 0.4213], ["N", 0.3333, 0.1667, 0.4213], ["N", 0.5, 0.5, 0.4213], ["N", 0.6667, 0.8333, 0.4213], ["N", 0.5, 0.0, 0.4213], ["N", 0.6667, 0.3333, 0.4213], ["N", 0.8333, 0.6667, 0.4213], ["N", 0.8333, 0.1667, 0.4213], ["Ga", 0.0, 0.5, 0.3793], ["Ga", 0.1667, 0.8333, 0.3793], ["Ga", 0.0, 0.0, 0.3793], ["Ga", 0.1667, 0.3333, 0.3793], ["Ga", 0.3333, 0.6667, 0.3793], ["Ga", 0.3333, 0.1667, 0.3793], ["Ga", 0.5, 0.5, 0.3793], ["Ga", 0.6667, 0.8333, 0.3793], ["Ga", 0.5, 0.0, 0.3793], ["Ga", 0.6667, 0.3333, 0.3793], ["Ga", 0.8333, 0.6667, 0.3793], ["Ga", 0.8333, 0.1667, 0.3793], ["N", 0.1667, 0.6667, 0.3655], ["N", 0.3333, 1.0, 0.3655], ["N", 0.1667, 0.1667, 0.3655], ["N", 0.3333, 0.5, 0.3655], ["N", 0.5, 0.8333, 0.3655], ["N", 0.5, 0.3333, 0.3655], ["N", 0.6667, 0.6667, 0.3655], ["N", 0.8333, 1.0, 0.3655], ["N", 0.6667, 0.1667, 0.3655], ["N", 0.8333, 0.5, 0.3655], ["N", 0.0, 0.8333, 0.3655], ["N", 1.0, 0.3333, 0.3655], ["H", 0.3333, 1.0, 0.3436], ["H", 0.1667, 0.1667, 0.3436], ["H", 0.3333, 0.5, 0.3436], ["H", 0.5, 0.8333, 0.3436], ["H", 0.6667, 0.6667, 0.3436], ["H", 0.6667, 0.1667, 0.3436], ["H", 0.8333, 0.5, 0.3436], ["H", 0.0, 0.8333, 0.3436], ["H", 1.0, 0.3333, 0.3436], ["Ga", 0.002, 0.4997, 0.9995], ["Ga", 0.1683, 0.8331, 0.9998], ["Ga", 0.0021, 0.0003, 0.0011], ["Ga", 0.1689, 0.3336, 0.0012], ["Ga", 0.3359, 0.6666, 0.0002], ["Ga", 0.3346, 0.1652, 0.0004], ["Ga", 0.5029, 0.5004, 0.9999], ["Ga", 0.6675, 0.833, 0.9999], ["Ga", 0.5004, 0.9997, 0.0002], ["Ga", 0.669, 0.3323, 0.9993], ["Ga", 0.8348, 0.6655, 0.0], ["Ga", 0.8352, 0.1678, 0.0003], ["N", 0.1686, 0.6668, 0.0134], ["N", 0.3327, 0.9989, 0.0141], ["N", 0.1689, 0.1669, 0.0142], ["N", 0.3363, 0.5007, 0.0138], ["N", 0.5012, 0.8333, 0.0137], ["N", 0.502, 0.3327, 0.0133], ["N", 0.6686, 0.6658, 0.0139], ["N", 0.8342, 0.9999, 0.0137], ["N", 0.6674, 0.166, 0.0137], ["N", 0.8349, 0.4989, 0.0134], ["N", 0.0015, 0.8324, 0.0137], ["N", 0.0029, 0.3351, 0.0142], ["Ga", 0.1669, 0.6666, 0.0555], ["Ga", 0.3332, 0.9997, 0.0558], ["Ga", 0.1671, 0.1667, 0.056], ["Ga", 0.334, 0.5003, 0.0558], ["Ga", 0.5003, 0.8334, 0.0556], ["Ga", 0.5006, 0.3334, 0.0554], ["Ga", 0.667, 0.6665, 0.0556], ["Ga", 0.8333, 1.0, 0.0556], ["Ga", 0.6668, 0.1667, 0.0555], ["Ga", 0.8335, 0.4997, 0.0554], ["Ga", 0.0003, 0.833, 0.0557], ["Ga", 0.0004, 0.3338, 0.0558], ["N", 0.0, 0.5, 0.0695], ["N", 0.1667, 0.8333, 0.0695], ["N", 0.0, 0.0, 0.0695], ["N", 0.1667, 0.3333, 0.0695], ["N", 0.3333, 0.6667, 0.0695], ["N", 0.3333, 0.1667, 0.0695], ["N", 0.5, 0.5, 0.0695], ["N", 0.6667, 0.8333, 0.0695], ["N", 0.5, 0.0, 0.0695], ["N", 0.6667, 0.3333, 0.0695], ["N", 0.8333, 0.6667, 0.0695], ["N", 0.8333, 0.1667, 0.0695], ["Ga", 0.0, 0.5, 0.1115], ["Ga", 0.1667, 0.8333, 0.1115], ["Ga", 0.0, 0.0, 0.1115], ["Ga", 0.1667, 0.3333, 0.1115], ["Ga", 0.3333, 0.6667, 0.1115], ["Ga", 0.3333, 0.1667, 0.1115], ["Ga", 0.5, 0.5, 0.1115], ["Ga", 0.6667, 0.8333, 0.1115], ["Ga", 0.5, 0.0, 0.1115], ["Ga", 0.6667, 0.3333, 0.1115], ["Ga", 0.8333, 0.6667, 0.1115], ["Ga", 0.8333, 0.1667, 0.1115], ["N", 0.1667, 0.6667, 0.1252], ["N", 0.3333, 1.0, 0.1252], ["N", 0.1667, 0.1667, 0.1252], ["N", 0.3333, 0.5, 0.1252], ["N", 0.5, 0.8333, 0.1252], ["N", 0.5, 0.3333, 0.1252], ["N", 0.6667, 0.6667, 0.1252], ["N", 0.8333, 1.0, 0.1252], ["N", 0.6667, 0.1667, 0.1252], ["N", 0.8333, 0.5, 0.1252], ["N", 0.0, 0.8333, 0.1252], ["N", 1.0, 0.3333, 0.1252], ["Ga", 0.1667, 0.6667, 0.1672], ["Ga", 0.3333, 1.0, 0.1672], ["Ga", 0.1667, 0.1667, 0.1672], ["Ga", 0.3333, 0.5, 0.1672], ["Ga", 0.5, 0.8333, 0.1672], ["Ga", 0.5, 0.3333, 0.1672], ["Ga", 0.6667, 0.6667, 0.1672], ["Ga", 0.8333, 1.0, 0.1672], ["Ga", 0.6667, 0.1667, 0.1672], ["Ga", 0.8333, 0.5, 0.1672], ["Ga", 0.0, 0.8333, 0.1672], ["Ga", 1.0, 0.3333, 0.1672], ["N", 0.0, 0.5, 0.181], ["N", 0.1667, 0.8333, 0.181], ["N", 0.0, 0.0, 0.181], ["N", 0.1667, 0.3333, 0.181], ["N", 0.3333, 0.6667, 0.181], ["N", 0.3333, 0.1667, 0.181], ["N", 0.5, 0.5, 0.181], ["N", 0.6667, 0.8333, 0.181], ["N", 0.5, 0.0, 0.181], ["N", 0.6667, 0.3333, 0.181], ["N", 0.8333, 0.6667, 0.181], ["N", 0.8333, 0.1667, 0.181], ["Ga", 0.0, 0.5, 0.223], ["Ga", 0.1667, 0.8333, 0.223], ["Ga", 0.0, 0.0, 0.223], ["Ga", 0.1667, 0.3333, 0.223], ["Ga", 0.3333, 0.6667, 0.223], ["Ga", 0.3333, 0.1667, 0.223], ["Ga", 0.5, 0.5, 0.223], ["Ga", 0.6667, 0.8333, 0.223], ["Ga", 0.5, 0.0, 0.223], ["Ga", 0.6667, 0.3333, 0.223], ["Ga", 0.8333, 0.6667, 0.223], ["Ga", 0.8333, 0.1667, 0.223], ["N", 0.1667, 0.6667, 0.2367], ["N", 0.3333, 1.0, 0.2367], ["N", 0.1667, 0.1667, 0.2367], ["N", 0.3333, 0.5, 0.2367], ["N", 0.5, 0.8333, 0.2367], ["N", 0.5, 0.3333, 0.2367], ["N", 0.6667, 0.6667, 0.2367], ["N", 0.8333, 1.0, 0.2367], ["N", 0.6667, 0.1667, 0.2367], ["N", 0.8333, 0.5, 0.2367], ["N", 0.0, 0.8333, 0.2367], ["N", 1.0, 0.3333, 0.2367], ["H", 0.3333, 1.0, 0.2586], ["H", 0.1667, 0.1667, 0.2586], ["H", 0.3333, 0.5, 0.2586], ["H", 0.5, 0.8333, 0.2586], ["H", 0.6667, 0.6667, 0.2586], ["H", 0.6667, 0.1667, 0.2586], ["H", 0.8333, 0.5, 0.2586], ["H", 0.0, 0.8333, 0.2586], ["H", 1.0, 0.3333, 0.2586], ["Sc", 0.3455, 0.3295, 0.9367], ["Sc", 0.9912, 0.0122, 0.8808], ["O", 0.5502, 0.3367, 0.6943], ["O", 0.7418, 0.7672, 0.7373], ["O", 0.6756, 0.6695, 0.916], ["O", 0.6177, 0.6586, 0.6815], ["O", 0.6858, 0.3898, 0.8206], ["Sc", 0.057, 0.7804, 0.8288], ["O", 0.4799, 0.9964, 0.9612], ["O", 0.8513, 0.1781, 0.6432], ["Sc", 0.5149, 0.1631, 0.9347], ["Sc", 0.8395, 0.3266, 0.9328], ["O", 0.974, 0.8623, 0.8544], ["O", 0.6742, 0.1573, 0.9138], ["O", 0.7749, 0.9423, 0.6922], ["O", 0.5908, 0.9302, 0.7436], ["O", 0.792, 0.9637, 0.8589], ["O", 0.3379, 0.6638, 0.9598], ["O", 0.0209, 0.3501, 0.6912], ["Sc", 0.3734, 0.966, 0.8692], ["O", 0.1589, 0.6882, 0.6908], ["Ga", 0.1408, 0.8616, 0.7679], ["O", 0.0066, 0.8487, 0.9145], ["O", 0.9578, 0.4013, 0.799], ["O", 0.8342, 0.2661, 0.7419], ["O", 0.8597, 0.004, 0.9134], ["Sc", 0.5649, 0.4823, 0.8285], ["O", 0.6753, 0.1799, 0.6878], ["O", 0.8537, 0.8204, 0.8017], ["Sc", 0.3291, 0.83, 0.6662], ["Sc", 0.1714, 0.4958, 0.9363], ["O", 0.8226, 0.6623, 0.6419], ["O", 0.9854, 0.5132, 0.6409], ["O", 0.3731, 0.3645, 0.8461], ["O", 0.3283, 0.4814, 0.9124], ["O", 0.8421, 0.6655, 0.9599], ["Sc", 0.8321, 0.83, 0.9377], ["O", 0.6123, 0.5313, 0.7854], ["O", 0.8593, 0.1899, 0.9615], ["O", 0.0253, 0.6857, 0.7838], ["Sc", 0.0016, 0.1699, 0.9387], ["O", 0.7964, 0.4863, 0.7543], ["O", 0.3214, 0.1473, 0.6434], ["O", 0.9729, 0.8339, 0.6867], ["O", 0.0978, 0.4914, 0.7434], ["Sc", 0.1723, 0.9983, 0.9355], ["O", 0.6816, 0.8723, 0.6383], ["O", 0.0907, 0.1181, 0.6956], ["Sc", 0.7064, 0.3305, 0.7193], ["O", 0.2218, 0.7882, 0.8507], ["O", 0.5007, 0.4773, 0.6397], ["O", 0.1603, 0.8364, 0.6437], ["Sc", 0.9915, 0.6689, 0.6681], ["O", 0.6472, 0.6523, 0.8478], ["O", 0.6737, 0.3295, 0.9593], ["Sc", 0.593, 0.7786, 0.7144], ["O", 0.1771, 0.3337, 0.961], ["Sc", 0.0068, 0.2779, 0.7324], ["Sc", 0.8021, 0.8215, 0.6612], ["Ga", 0.9705, 0.5075, 0.7674], ["O", 0.4985, 0.0054, 0.6421], ["O", 0.0012, 0.0129, 0.6422], ["Ga", 0.7951, 0.8156, 0.8398], ["O", 0.0132, 0.8962, 0.7519], ["O", 0.3631, 0.0817, 0.8399], ["O", 0.5026, 0.3261, 0.916], ["Sc", 0.0402, 0.2046, 0.6636], ["Sc", 0.8456, 0.3468, 0.6628], ["O", 0.0992, 0.1754, 0.8536], ["Sc", 0.161, 0.0051, 0.67], ["Sc", 0.0269, 0.2804, 0.8232], ["O", 0.4965, 0.8233, 0.9131], ["O", 0.4181, 0.2339, 0.7931], ["Sc", 0.1265, 0.5992, 0.8691], ["O", 0.6669, 0.8153, 0.9609], ["O", 0.3216, 0.9231, 0.7597], ["Sc", 0.2619, 0.1843, 0.8236], ["Sc", 0.6691, 0.9853, 0.8975], ["O", 0.1629, 0.9648, 0.8022], ["Sc", 0.2372, 0.3553, 0.8755], ["Ga", 0.853, 0.4108, 0.8306], ["Sc", 0.731, 0.0893, 0.7662], ["O", 0.1562, 0.4499, 0.8526], ["O", 0.9637, 0.5813, 0.8471], ["Sc", 0.512, 0.6685, 0.934], ["O", 0.3481, 0.6804, 0.6416], ["O", 0.5022, 0.4963, 0.9597], ["Sc", 0.4073, 0.052, 0.7976], ["O", 0.0166, 0.3345, 0.9146], ["O", 0.1648, 0.1638, 0.9113], ["Sc", 0.0011, 0.6664, 0.9336], ["O", 0.131, 0.2154, 0.7969], ["O", 0.8435, 0.4996, 0.9149], ["O", 0.1682, 0.6584, 0.9117], ["O", 0.6029, 0.0851, 0.7996], ["Sc", 0.9836, 0.0219, 0.7847], ["O", 0.832, 0.4917, 0.6885], ["O", 0.3384, 0.0058, 0.6906], ["Sc", 0.3473, 0.8342, 0.9367], ["Sc", 0.3864, 0.5421, 0.6618], ["Sc", 0.6633, 0.0074, 0.6662], ["Sc", 0.492, 0.1755, 0.6667], ["Sc", 0.7931, 0.6808, 0.7681], ["O", 0.8512, 0.258, 0.8469], ["Sc", 0.6522, 0.4982, 0.6679], ["O", 0.4942, 0.8739, 0.6919], ["O", 0.8505, 0.0857, 0.8022], ["O", 0.5576, 0.9876, 0.8629], ["Sc", 0.7122, 0.0699, 0.8337], ["Sc", 0.6145, 0.3505, 0.7795], ["O", 0.5655, 0.1872, 0.7473], ["Ga", 0.1663, 0.5419, 0.7061], ["O", 0.9224, 0.0827, 0.7481], ["O", 0.0107, 0.506, 0.9595], ["O", 0.3335, 0.161, 0.9601], ["O", 0.3391, 0.9934, 0.9119], ["Sc", 0.9286, 0.9426, 0.719], ["O", 0.3399, 0.5635, 0.7018], ["O", 0.1698, 0.831, 0.9592], ["O", 0.1979, 0.3595, 0.643], ["Sc", 0.6735, 0.4971, 0.932], ["O", 0.667, 0.3336, 0.6415], ["O", 0.0101, 0.0036, 0.9611], ["Sc", 0.4617, 0.9951, 0.727]]}, "structure_after_r2scan": {"lattice_angstrom": [[9.567, 5.524, 0.0], [-9.567, 5.524, 0.0], [0.0, 0.0, 46.588]], "sites_fractional": [["Ga", 0.9995, 0.5035, 0.6021], ["Ga", 0.164, 0.835, 0.6035], ["Ga", 0.9997, 0.0029, 0.6024], ["Ga", 0.1724, 0.3398, 0.6031], ["Ga", 0.3341, 0.67, 0.6019], ["Ga", 0.3298, 0.1661, 0.604], ["Ga", 0.5, 0.4969, 0.6007], ["Ga", 0.6647, 0.8376, 0.5998], ["Ga", 0.4978, 0.0008, 0.6022], ["Ga", 0.6647, 0.3333, 0.6016], ["Ga", 0.83, 0.6646, 0.6018], ["Ga", 0.8352, 0.1669, 0.6022], ["N", 0.1665, 0.6698, 0.589], ["N", 0.3304, 0.0001, 0.589], ["N", 0.1669, 0.17, 0.5891], ["N", 0.3354, 0.504, 0.5882], ["N", 0.4976, 0.836, 0.5876], ["N", 0.4967, 0.3284, 0.588], ["N", 0.6655, 0.6683, 0.5882], ["N", 0.8356, 0.0035, 0.5875], ["N", 0.6678, 0.1666, 0.5889], ["N", 0.831, 0.5001, 0.5879], ["N", 0.9979, 0.834, 0.5892], ["N", 0.0023, 0.3363, 0.5894], ["Ga", 0.1668, 0.6675, 0.5469], ["Ga", 0.3328, 0.0001, 0.5471], ["Ga", 0.1672, 0.1674, 0.5471], ["Ga", 0.3333, 0.5004, 0.5465], ["Ga", 0.4993, 0.8338, 0.5461], ["Ga", 0.4991, 0.3318, 0.5464], ["Ga", 0.6667, 0.6668, 0.5464], ["Ga", 0.8344, 0.0011, 0.5462], ["Ga", 0.6669, 0.1664, 0.5468], ["Ga", 0.8329, 0.5, 0.5463], ["Ga", 0.0, 0.8336, 0.547], ["Ga", 0.0006, 0.3337, 0.547], ["N", 0.0, 0.5, 0.5328], ["N", 0.1667, 0.8333, 0.5328], ["N", 0.0, 0.0, 0.5328], ["N", 0.1667, 0.3333, 0.5328], ["N", 0.3333, 0.6667, 0.5328], ["N", 0.3333, 0.1667, 0.5328], ["N", 0.5, 0.5, 0.5328], ["N", 0.6667, 0.8333, 0.5328], ["N", 0.5, 0.0, 0.5328], ["N", 0.6667, 0.3333, 0.5328], ["N", 0.8333, 0.6667, 0.5328], ["N", 0.8333, 0.1667, 0.5328], ["Ga", 0.0, 0.5, 0.4908], ["Ga", 0.1667, 0.8333, 0.4908], ["Ga", 0.0, 0.0, 0.4908], ["Ga", 0.1667, 0.3333, 0.4908], ["Ga", 0.3333, 0.6667, 0.4908], ["Ga", 0.3333, 0.1667, 0.4908], ["Ga", 0.5, 0.5, 0.4908], ["Ga", 0.6667, 0.8333, 0.4908], ["Ga", 0.5, 0.0, 0.4908], ["Ga", 0.6667, 0.3333, 0.4908], ["Ga", 0.8333, 0.6667, 0.4908], ["Ga", 0.8333, 0.1667, 0.4908], ["N", 0.1667, 0.6667, 0.477], ["N", 0.3333, 1.0, 0.477], ["N", 0.1667, 0.1667, 0.477], ["N", 0.3333, 0.5, 0.477], ["N", 0.5, 0.8333, 0.477], ["N", 0.5, 0.3333, 0.477], ["N", 0.6667, 0.6667, 0.477], ["N", 0.8333, 1.0, 0.477], ["N", 0.6667, 0.1667, 0.477], ["N", 0.8333, 0.5, 0.477], ["N", 0.0, 0.8333, 0.477], ["N", 1.0, 0.3333, 0.477], ["Ga", 0.1667, 0.6667, 0.435], ["Ga", 0.3333, 1.0, 0.435], ["Ga", 0.1667, 0.1667, 0.435], ["Ga", 0.3333, 0.5, 0.435], ["Ga", 0.5, 0.8333, 0.435], ["Ga", 0.5, 0.3333, 0.435], ["Ga", 0.6667, 0.6667, 0.435], ["Ga", 0.8333, 1.0, 0.435], ["Ga", 0.6667, 0.1667, 0.435], ["Ga", 0.8333, 0.5, 0.435], ["Ga", 0.0, 0.8333, 0.435], ["Ga", 1.0, 0.3333, 0.435], ["N", 0.0, 0.5, 0.4213], ["N", 0.1667, 0.8333, 0.4213], ["N", 0.0, 0.0, 0.4213], ["N", 0.1667, 0.3333, 0.4213], ["N", 0.3333, 0.6667, 0.4213], ["N", 0.3333, 0.1667, 0.4213], ["N", 0.5, 0.5, 0.4213], ["N", 0.6667, 0.8333, 0.4213], ["N", 0.5, 0.0, 0.4213], ["N", 0.6667, 0.3333, 0.4213], ["N", 0.8333, 0.6667, 0.4213], ["N", 0.8333, 0.1667, 0.4213], ["Ga", 0.0, 0.5, 0.3793], ["Ga", 0.1667, 0.8333, 0.3793], ["Ga", 0.0, 0.0, 0.3793], ["Ga", 0.1667, 0.3333, 0.3793], ["Ga", 0.3333, 0.6667, 0.3793], ["Ga", 0.3333, 0.1667, 0.3793], ["Ga", 0.5, 0.5, 0.3793], ["Ga", 0.6667, 0.8333, 0.3793], ["Ga", 0.5, 0.0, 0.3793], ["Ga", 0.6667, 0.3333, 0.3793], ["Ga", 0.8333, 0.6667, 0.3793], ["Ga", 0.8333, 0.1667, 0.3793], ["N", 0.1667, 0.6667, 0.3655], ["N", 0.3333, 1.0, 0.3655], ["N", 0.1667, 0.1667, 0.3655], ["N", 0.3333, 0.5, 0.3655], ["N", 0.5, 0.8333, 0.3655], ["N", 0.5, 0.3333, 0.3655], ["N", 0.6667, 0.6667, 0.3655], ["N", 0.8333, 1.0, 0.3655], ["N", 0.6667, 0.1667, 0.3655], ["N", 0.8333, 0.5, 0.3655], ["N", 0.0, 0.8333, 0.3655], ["N", 1.0, 0.3333, 0.3655], ["H", 0.3333, 1.0, 0.3436], ["H", 0.1667, 0.1667, 0.3436], ["H", 0.3333, 0.5, 0.3436], ["H", 0.5, 0.8333, 0.3436], ["H", 0.6667, 0.6667, 0.3436], ["H", 0.6667, 0.1667, 0.3436], ["H", 0.8333, 0.5, 0.3436], ["H", 0.0, 0.8333, 0.3436], ["H", 1.0, 0.3333, 0.3436], ["Ga", 0.0006, 0.4981, 0.9997], ["Ga", 0.1667, 0.8318, 0.9999], ["Ga", 0.0007, 0.9989, 0.0009], ["Ga", 0.1672, 0.3317, 0.0011], ["Ga", 0.3345, 0.6647, 0.0005], ["Ga", 0.3332, 0.1632, 0.0003], ["Ga", 0.5018, 0.4988, 0.9998], ["Ga", 0.6655, 0.8307, 0.0001], ["Ga", 0.499, 0.9982, 0.0003], ["Ga", 0.6676, 0.3304, 0.9991], ["Ga", 0.8333, 0.6636, 0.0001], ["Ga", 0.8345, 0.1664, 0.0002], ["N", 0.1674, 0.6656, 0.0135], ["N", 0.3315, 0.9974, 0.0142], ["N", 0.1677, 0.1654, 0.0141], ["N", 0.3353, 0.4988, 0.0138], ["N", 0.4999, 0.8318, 0.0138], ["N", 0.5009, 0.3311, 0.0132], ["N", 0.6675, 0.664, 0.014], ["N", 0.8329, 0.9984, 0.0137], ["N", 0.6667, 0.1646, 0.0136], ["N", 0.8335, 0.4971, 0.0134], ["N", 1.0, 0.8311, 0.0137], ["N", 0.0018, 0.3337, 0.0143], ["Ga", 0.1667, 0.6666, 0.0555], ["Ga", 0.3329, 0.9996, 0.0558], ["Ga", 0.167, 0.1666, 0.0559], ["Ga", 0.3339, 0.5, 0.0557], ["Ga", 0.5001, 0.8334, 0.0556], ["Ga", 0.5004, 0.3332, 0.0553], ["Ga", 0.6668, 0.6663, 0.0556], ["Ga", 0.8331, 0.9999, 0.0555], ["Ga", 0.6667, 0.1666, 0.0554], ["Ga", 0.8333, 0.4995, 0.0554], ["Ga", 0.0001, 0.8329, 0.0556], ["Ga", 0.0003, 0.3337, 0.0558], ["N", 0.0, 0.5, 0.0695], ["N", 0.1667, 0.8333, 0.0695], ["N", 0.0, 0.0, 0.0695], ["N", 0.1667, 0.3333, 0.0695], ["N", 0.3333, 0.6667, 0.0695], ["N", 0.3333, 0.1667, 0.0695], ["N", 0.5, 0.5, 0.0695], ["N", 0.6667, 0.8333, 0.0695], ["N", 0.5, 0.0, 0.0695], ["N", 0.6667, 0.3333, 0.0695], ["N", 0.8333, 0.6667, 0.0695], ["N", 0.8333, 0.1667, 0.0695], ["Ga", 0.0, 0.5, 0.1115], ["Ga", 0.1667, 0.8333, 0.1115], ["Ga", 0.0, 0.0, 0.1115], ["Ga", 0.1667, 0.3333, 0.1115], ["Ga", 0.3333, 0.6667, 0.1115], ["Ga", 0.3333, 0.1667, 0.1115], ["Ga", 0.5, 0.5, 0.1115], ["Ga", 0.6667, 0.8333, 0.1115], ["Ga", 0.5, 0.0, 0.1115], ["Ga", 0.6667, 0.3333, 0.1115], ["Ga", 0.8333, 0.6667, 0.1115], ["Ga", 0.8333, 0.1667, 0.1115], ["N", 0.1667, 0.6667, 0.1252], ["N", 0.3333, 1.0, 0.1252], ["N", 0.1667, 0.1667, 0.1252], ["N", 0.3333, 0.5, 0.1252], ["N", 0.5, 0.8333, 0.1252], ["N", 0.5, 0.3333, 0.1252], ["N", 0.6667, 0.6667, 0.1252], ["N", 0.8333, 1.0, 0.1252], ["N", 0.6667, 0.1667, 0.1252], ["N", 0.8333, 0.5, 0.1252], ["N", 0.0, 0.8333, 0.1252], ["N", 1.0, 0.3333, 0.1252], ["Ga", 0.1667, 0.6667, 0.1672], ["Ga", 0.3333, 1.0, 0.1672], ["Ga", 0.1667, 0.1667, 0.1672], ["Ga", 0.3333, 0.5, 0.1672], ["Ga", 0.5, 0.8333, 0.1672], ["Ga", 0.5, 0.3333, 0.1672], ["Ga", 0.6667, 0.6667, 0.1672], ["Ga", 0.8333, 1.0, 0.1672], ["Ga", 0.6667, 0.1667, 0.1672], ["Ga", 0.8333, 0.5, 0.1672], ["Ga", 0.0, 0.8333, 0.1672], ["Ga", 1.0, 0.3333, 0.1672], ["N", 0.0, 0.5, 0.181], ["N", 0.1667, 0.8333, 0.181], ["N", 0.0, 0.0, 0.181], ["N", 0.1667, 0.3333, 0.181], ["N", 0.3333, 0.6667, 0.181], ["N", 0.3333, 0.1667, 0.181], ["N", 0.5, 0.5, 0.181], ["N", 0.6667, 0.8333, 0.181], ["N", 0.5, 0.0, 0.181], ["N", 0.6667, 0.3333, 0.181], ["N", 0.8333, 0.6667, 0.181], ["N", 0.8333, 0.1667, 0.181], ["Ga", 0.0, 0.5, 0.223], ["Ga", 0.1667, 0.8333, 0.223], ["Ga", 0.0, 0.0, 0.223], ["Ga", 0.1667, 0.3333, 0.223], ["Ga", 0.3333, 0.6667, 0.223], ["Ga", 0.3333, 0.1667, 0.223], ["Ga", 0.5, 0.5, 0.223], ["Ga", 0.6667, 0.8333, 0.223], ["Ga", 0.5, 0.0, 0.223], ["Ga", 0.6667, 0.3333, 0.223], ["Ga", 0.8333, 0.6667, 0.223], ["Ga", 0.8333, 0.1667, 0.223], ["N", 0.1667, 0.6667, 0.2367], ["N", 0.3333, 1.0, 0.2367], ["N", 0.1667, 0.1667, 0.2367], ["N", 0.3333, 0.5, 0.2367], ["N", 0.5, 0.8333, 0.2367], ["N", 0.5, 0.3333, 0.2367], ["N", 0.6667, 0.6667, 0.2367], ["N", 0.8333, 1.0, 0.2367], ["N", 0.6667, 0.1667, 0.2367], ["N", 0.8333, 0.5, 0.2367], ["N", 0.0, 0.8333, 0.2367], ["N", 1.0, 0.3333, 0.2367], ["H", 0.3333, 1.0, 0.2586], ["H", 0.1667, 0.1667, 0.2586], ["H", 0.3333, 0.5, 0.2586], ["H", 0.5, 0.8333, 0.2586], ["H", 0.6667, 0.6667, 0.2586], ["H", 0.6667, 0.1667, 0.2586], ["H", 0.8333, 0.5, 0.2586], ["H", 0.0, 0.8333, 0.2586], ["H", 1.0, 0.3333, 0.2586], ["Sc", 0.3412, 0.3255, 0.9369], ["Sc", 0.9651, 0.9804, 0.8801], ["O", 0.5433, 0.3311, 0.694], ["O", 0.7221, 0.7506, 0.737], ["O", 0.6715, 0.6657, 0.916], ["O", 0.6072, 0.6518, 0.6808], ["O", 0.6642, 0.365, 0.8203], ["Sc", 0.0378, 0.7491, 0.8294], ["O", 0.4751, 0.993, 0.9615], ["O", 0.846, 0.1741, 0.6432], ["Sc", 0.5096, 0.1573, 0.934], ["Sc", 0.8339, 0.3213, 0.933], ["O", 0.947, 0.8292, 0.8537], ["O", 0.6695, 0.1527, 0.9137], ["O", 0.7632, 0.9322, 0.6927], ["O", 0.5747, 0.9155, 0.7437], ["O", 0.7699, 0.9346, 0.859], ["O", 0.3335, 0.659, 0.9602], ["O", 0.0137, 0.3454, 0.6907], ["Sc", 0.3504, 0.9317, 0.8705], ["O", 0.1511, 0.6808, 0.6915], ["Ga", 0.1215, 0.8384, 0.7687], ["O", 0.9999, 0.8461, 0.9141], ["O", 0.933, 0.3705, 0.7989], ["O", 0.8192, 0.2447, 0.7406], ["O", 0.85, 0.997, 0.9133], ["Sc", 0.5371, 0.4507, 0.8276], ["O", 0.6704, 0.1765, 0.6869], ["O", 0.8255, 0.793, 0.8011], ["Sc", 0.3208, 0.8235, 0.6665], ["Sc", 0.1674, 0.4917, 0.9367], ["O", 0.8166, 0.6585, 0.642], ["O", 0.9796, 0.5103, 0.641], ["O", 0.3501, 0.3356, 0.8475], ["O", 0.3213, 0.4749, 0.9126], ["O", 0.8377, 0.6613, 0.96], ["Sc", 0.825, 0.8255, 0.9384], ["O", 0.5883, 0.5032, 0.7844], ["O", 0.8574, 0.187, 0.9614], ["O", 0.0172, 0.6624, 0.7854], ["Sc", 0.9967, 0.165, 0.9377], ["O", 0.7831, 0.4675, 0.755], ["O", 0.3146, 0.1426, 0.6436], ["O", 0.9651, 0.8288, 0.6867], ["O", 0.0825, 0.4711, 0.7436], ["Sc", 0.1677, 0.9961, 0.935], ["O", 0.6765, 0.8695, 0.6383], ["O", 0.0751, 0.1126, 0.6967], ["Sc", 0.6978, 0.3213, 0.7191], ["O", 0.1964, 0.7537, 0.8523], ["O", 0.4935, 0.4726, 0.6395], ["O", 0.1535, 0.8321, 0.644], ["Sc", 0.9842, 0.6636, 0.6686], ["O", 0.6186, 0.6224, 0.8464], ["O", 0.6701, 0.3253, 0.9591], ["Sc", 0.5746, 0.7647, 0.7142], ["O", 0.1716, 0.3294, 0.9611], ["Sc", 0.9936, 0.2587, 0.7311], ["Sc", 0.7931, 0.8159, 0.6615], ["Ga", 0.9557, 0.4854, 0.7683], ["O", 0.4913, 0.9998, 0.6422], ["O", 0.9969, 0.0101, 0.6424], ["Ga", 0.7692, 0.7845, 0.8393], ["O", 0.9891, 0.8652, 0.7523], ["O", 0.3333, 0.0447, 0.8415], ["O", 0.4987, 0.322, 0.9163], ["Sc", 0.0329, 0.2001, 0.6634], ["Sc", 0.8398, 0.3427, 0.6628], ["O", 0.0778, 0.149, 0.8553], ["Sc", 0.1532, 0.0011, 0.6705], ["Sc", 0.0062, 0.254, 0.8244], ["O", 0.4906, 0.8191, 0.9138], ["O", 0.4, 0.2093, 0.7958], ["Sc", 0.0954, 0.5645, 0.8711], ["O", 0.6604, 0.8084, 0.9613], ["O", 0.3046, 0.9082, 0.7608], ["Sc", 0.2382, 0.1549, 0.8256], ["Sc", 0.6608, 0.9789, 0.897], ["O", 0.1386, 0.9386, 0.8029], ["Sc", 0.2175, 0.3322, 0.877], ["Ga", 0.8281, 0.3803, 0.8305], ["Sc", 0.7204, 0.0714, 0.766], ["O", 0.1315, 0.4219, 0.8534], ["O", 0.9393, 0.55, 0.8473], ["Sc", 0.5055, 0.6619, 0.9336], ["O", 0.3433, 0.6763, 0.6417], ["O", 0.4992, 0.4926, 0.9598], ["Sc", 0.386, 0.0262, 0.7998], ["O", 0.0127, 0.3329, 0.9139], ["O", 0.1629, 0.1636, 0.9123], ["Sc", 0.9974, 0.6629, 0.9338], ["O", 0.1093, 0.1865, 0.7989], ["O", 0.8418, 0.4959, 0.9147], ["O", 0.1622, 0.6526, 0.9124], ["O", 0.5852, 0.0674, 0.7988], ["Sc", 0.9636, 0.9952, 0.7855], ["O", 0.8251, 0.4866, 0.6886], ["O", 0.3297, 0.9999, 0.6907], ["Sc", 0.3415, 0.829, 0.9376], ["Sc", 0.379, 0.5363, 0.6619], ["Sc", 0.6552, 0.0015, 0.6668], ["Sc", 0.4852, 0.1695, 0.6668], ["Sc", 0.7674, 0.6571, 0.7675], ["O", 0.8266, 0.2279, 0.8473], ["Sc", 0.6448, 0.4923, 0.6676], ["O", 0.4851, 0.8693, 0.692], ["O", 0.8294, 0.0573, 0.8025], ["O", 0.5397, 0.9691, 0.8629], ["Sc", 0.6886, 0.0418, 0.8328], ["Sc", 0.5924, 0.3247, 0.779], ["O", 0.5494, 0.1765, 0.7456], ["Ga", 0.1564, 0.5327, 0.7068], ["O", 0.9109, 0.0661, 0.7489], ["O", 0.0059, 0.5019, 0.9598], ["O", 0.3288, 0.1566, 0.9602], ["O", 0.3315, 0.9851, 0.9123], ["Sc", 0.9122, 0.9257, 0.7197], ["O", 0.3342, 0.5629, 0.7022], ["O", 0.1639, 0.8279, 0.9594], ["O", 0.1925, 0.3558, 0.6431], ["Sc", 0.6695, 0.4926, 0.9316], ["O", 0.6606, 0.3297, 0.6414], ["O", 0.0042, 0.9999, 0.961], ["Sc", 0.4452, 0.9826, 0.7279]]}, "definitions": "The barrier for holes is the channel's valence edge less the insulator's, and that for electrons is the insulator's conduction edge less the channel's. By our own rule, the glass's valence edge passes over one filled level for every 20 anions, which in oxides usually puts it 0.2 to 0.7 eV under the highest, and with nitrogen can put it further. Its conduction edge passes over up to as many empty levels that are spread over fewer than ten atoms.", "run_times": ["r²SCAN and HSE06 on the channel's crystal (4 atoms): 11 s on 16 vCPUs (Intel Xeon).", "melt, quench and vibrations of the glass with PET-MAD, 6 runs (105 atoms): 1,717 to 2,238 s each on 4 vCPUs (AMD EPYC).", "r²SCAN relaxation of the glass in the DFT code, 6 runs (105 atoms): 118 to 232 s each on 16 vCPUs (AMD EPYC, Intel Xeon).", "levels of the glass in the DFT code, once with HSE06 and twice with dielectric-dependent PBE0, 6 runs (105 atoms): 243 to 508 s each on 16 vCPUs (AMD EPYC, Intel Xeon).", "melt and quench of the insulator on the channel with PET-MAD, 10 runs (292 atoms): 1,080 to 1,748 s each on 16 vCPUs (AMD EPYC).", "r²SCAN relaxation of the stack in the DFT code, 10 runs (382 atoms): 403 to 910 s each on 16 vCPUs (AMD EPYC, Intel Xeon)."]}